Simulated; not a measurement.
{"formula": "La2HfO5", "space_group": "C2/c", "property": "a calculation that gave no result", "of": {"calculation": "band gap's change with temperature"}, "method": {"name": "the non-adiabatic theory of Allen, Heine and Cardona, with r²SCAN's electrons and harmonic phonons from displaced atoms in a supercell", "program": "VASP 6.6.1, and our DFT code for the ground state and the response to a field"}, "notes": ["The remaining notes are on the crystal's structure and ground state.", "The gap in r²SCAN is typically 20 to 30% too narrow, by our tests."], "caution": "The crystal's structure or ground state is in some doubt; see the notes after the results.", "structure": {"cell": {"a": 11.718, "b": 5.624, "c": 7.889, "beta": 110.5}, "sites": [["La", "8f", 0.1712, 0.4739, 0.3325], ["Hf", "4a", 0, 0, 0], ["O", "4e", 0, 0.1319, 0.25], ["O", "8f", 0.1367, 0.2475, 0.0347], ["O", "8f", 0.1473, 0.2409, 0.6031]], "relaxed_in": "r²SCAN", "starting_structure": "a calculated one from the Alexandria database"}, "ground_state": {"method": "r²SCAN", "program": "our DFT code", "energy_above_hull_meV_per_atom": 49, "magnetic_order": "none"}, "notes_on_the_results": {"notes": ["In VASP's runs for the vibrations, its electrons didn't reach self-consistency within our tolerance and number of steps.", "The remaining notes are on the crystal's structure and ground state.", "Another structure of this formula, one from the Materials Project in space group Pnma, lies 22 meV per atom below the crystal."]}, "run_times": {"this_calculation": ["Our DFT code, r²SCAN single point (16 atoms, 45 k-points): 10 s on 4 vCPUs (AMD EPYC).", "Our DFT code, r²SCAN single point, 7 runs (16 atoms, 200 k-points): 9 to 13 s each on 16 vCPUs (AMD EPYC), summing to 75 s.", "Our DFT code, r²SCAN DFPT permittivity and Born charges with their ground state (16 atoms, 45 k-points, further k-points of its own for the field's response): 15 s on 16 vCPUs (AMD EPYC).", "The learned potential PET-MAD, relaxation, and quasi-harmonic phonons in supercells (16-atom unit cell): 2.7 min on 16 vCPUs (AMD EPYC).", "Our DFT code, r²SCAN single point with band energies, 7 runs (16 atoms, bands at 49 k-points): from 7 s (36 k-points) to 13 s (45 k-points) on 16 vCPUs (AMD EPYC), summing to 62 s.", "The learned potential PET-OMat, relaxation, and quasi-harmonic phonons in supercells (16-atom unit cell): 1.8 min on 16 vCPUs (AMD EPYC)."]}}